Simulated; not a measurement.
{"what": "Modifying a surface, as before an etch: added H, on bare cubic TaN(100)", "coverage": "12 H atoms in the cell, which is 15.6 per nm², or 3/2 for each (1×1) cell of the unreconstructed face", "series": "The coverage changes, through 1, 2, 4, 6, 8, 12 and 16 in the cell.", "method": "Plane-wave PAW DFT in our DFT code, with a smooth cutoff centred on 570 eV, a shifted 4×4 mesh, a dipole correction, and Gaussian smearing of 0.2 eV, extrapolated to zero. Slabs and gases were relaxed in r²SCAN+rVV10. RPBE and rev-vdW-DF2 are single points on the r²SCAN+rVV10 structures and lattice, and of those only rev-vdW-DF2 has dispersion. The cell keeps the untreated lattice, so a modified layer can be strained. Energies have no zero-point, thermal or spin–orbit terms, and none is a barrier. Each slab's energy had a search for lower electronic states, spin-polarised ones included. Each gas is the lowest of a few shapes, in each functional's own lowest spin, which needn't be the measured ground state.", "starting_surface": "Ta₃₂N₃₂, over 77.0 Å². The slab was cut from the bulk crystal, with 4 atomic layers. The lowest 2 are held at the bulk's places.", "search": "Basin hopping with short anneals, on the learned potentials PET-MAD-XS and PET-MAD-S (1.6), which have no spin, tried 17,013 structures, with the added atoms on the surface, in its bonds and beneath it. From the lowest, 400 more were tried on another learned potential. The lowest structures at a neighbouring coverage (after a further search) and with other added elements were also tried here, first on a learned potential. The surface's own atoms could move, but none was added or lost. A structure didn't count if a molecule had come off (but for a hydride that hydrogen bonds hold), if two like added atoms had bonded, if one lay among the held atoms, or if it stood over 6 Å above the starting top. DFT calculated 20 of them and relaxed 10, with PET-MAD-S choosing the optimiser's steps. DFT ranked them without spin, apart from the few that had a search for lower states. The lowest in this cell needn't be the real surface's form, nor one that it can reach.", "known_errors": "This surface's values haven't been checked against measurements. On elemental metals, r²SCAN+rVV10 overbound 14 measured adatoms by a mean 12% of their bonds (0.41 eV), and RPBE erred by 5%. Against nine measured enthalpies of reactions among main-group gases, the bare electronic energies were off by a mean 2% (0.16 eV) in r²SCAN+rVV10, 8% in RPBE, 5% in rev-vdW-DF2 and 2% in HSE06. Against four of tungsten's fluorides, which also lack spin–orbit coupling, r²SCAN+rVV10 overbound by a mean 7% (0.9 eV). Removal energies haven't been checked against measurements, and aren't etch rates. They can jump by several eV between coverages, with how well the hole heals. Of about 1,600 whose remaining atoms another calculation also reached, a fifth were over 10% lower with the rest in its lowest known form. RPBE's removal energies can be far below the others'. In one test each on Si, TiN and HfO₂, relaxing the slabs in RPBE at its own volume raised them by 1, 5 and 19% (up to 0.65 eV), which closed under a fifth of that difference. A second search, twice as hard and from another seed, ended over 0.05 eV a cell above or below the first in 3 of 78 plain overlayers, and in 33 of 76 rebuilt layers. Those 33 differed by a median 3% of the mean reaction energy (0.04 eV), and four by over 10%. On the same structures and one k-point, VASP differed from our DFT code by a mean 0.7% in both 173 reaction energies (0.01 eV) and 100 removal energies (0.03 eV). Lower structures can still have been missed. A rebuilt layer's shift of levels depends on the structure that its search ended in, which all the methods share. In 76 such layers a second search moved it by a mean 22% (0.24 eV) in r²SCAN+rVV10, and by up to 2 eV, with a change of sign. It moved 78 plain overlayers' shifts by a mean 4%, and seven of those by 0.05 to 0.5 eV. We relaxed four structures on this face again in r²SCAN+rVV10, on a slab with two more free layers. That lowered their mean reaction energies by 1 to 6% (0.06 to 0.30 eV), and moved their changes of the work function by at most 8%. The thicker slab needn't be converged either.", "doubts": ["Some of these results are doubtful; see the notes after them."], "lowest_structure_in_r²SCAN+rVV10": "Back bonds broken in the cell: 17. Added atoms that lie beneath a neighbour: 0. Atoms other than H, N, O, S and halogens that lie over 1.2 Å from the starting places that they best match: 8 Ta (up to 1.9 Å). With so many moved, another matching of the atoms could give far fewer broken and new bonds. New bonds among the surface's own atoms: 16 Ta–N.", "reaction_energies_eV (negative is downhill)": [{"reaction": "1/2 H₂(g) → H(surface)", "mean_from_the_starting_surface": {"r²SCAN+rVV10": -0.45, "RPBE": -0.3, "rev-vdW-DF2": -0.32}, "methods_on_its_sign": "they agree", "mean_from_8_to_12_in_the_cell": {"r²SCAN+rVV10": -0.62, "RPBE": -0.43, "rev-vdW-DF2": -0.47}}, {"reaction": "H(g) → H(surface)", "mean_from_the_starting_surface": {"r²SCAN+rVV10": -2.78, "RPBE": -2.59, "rev-vdW-DF2": -2.75}, "methods_on_its_sign": "they agree"}], "taking_off_an_atom": {"about": "The energy to take one atom of the surface into the gas, alone or with ligands from within 5 Å. PET-MAD-S ranked up to 12 unlike atoms that have enough within that reach, mostly with only their own and the nearest others, and DFT relaxed what the easiest of those left behind. That had no further search, so each value is an upper bound on its reaction's energy in this cell. A lone atom was taken from a modified site. Bonds and moves are net changes, since a like atom can drop into the hole. Only these products were tried.", "from_this_surface": [{"leaves_as": "Ta(g)", "its_unpaired_electrons_in_r²SCAN+rVV10": 3, "energy_eV": {"r²SCAN+rVV10": 9.96, "RPBE": 8.8, "rev-vdW-DF2": 9.99}, "methods_on_the_sign": "they agree", "bonds_cut": {"Ta–N": 4, "Ta–H": 2}, "net_bonds_gained_by_the_rest": {"Ta–H": 1}, "atoms_tried": 4, "largest_move_of_the_rest_Å": 2.12, "doubts": ["Some of these results are doubtful; see the notes after them."], "notes_on_the_results": {"doubts": ["It's magnetic in r²SCAN+rVV10 (1.8 μB over all atoms) but hardly or not at all in RPBE, so that may be r²SCAN's known excess of magnetism.", "In r²SCAN+rVV10 the program warned of: unconfirmed state.", "In RPBE the program warned of: unconfirmed state.", "In rev-vdW-DF2 the program warned of: unconfirmed state."]}}, {"leaves_as": "NH₃(g)", "its_unpaired_electrons_in_r²SCAN+rVV10": 0, "energy_eV": {"r²SCAN+rVV10": 5.61, "RPBE": 4.35, "rev-vdW-DF2": 5.43}, "methods_on_the_sign": "they agree", "bonds_cut": {"Ta–H": 6, "Ta–N": 6}, "its_ligands": "It had none of its 3 ligands, and took 3 from other atoms.", "atoms_tried": 6, "largest_move_of_the_rest_Å": 0.47, "doubts": ["Some of these results are doubtful; see the notes after them."], "notes_on_the_results": {"doubts": ["It's magnetic in r²SCAN+rVV10 (3.3 μB over all atoms) but hardly or not at all in rev-vdW-DF2, so that may be r²SCAN's known excess of magnetism."]}}], "from_the_starting_surface": [{"leaves_as": "Ta(g)", "its_unpaired_electrons_in_r²SCAN+rVV10": 3, "energy_eV": {"r²SCAN+rVV10": 9.05, "RPBE": 7.91, "rev-vdW-DF2": 9.18}, "methods_on_the_sign": "they agree", "bonds_cut": {"Ta–N": 5}, "atoms_tried": 1, "largest_move_of_the_rest_Å": 0.29}]}, "the_modified_layer": {"about": "All in r²SCAN+rVV10, as means over each group. For the surface's own atoms, two numbers are the values before and after the modification. Bonds are judged by distance. A back bond joins two of the starting surface's atoms, other than H and terminal groups, and counts as broken once it's 25% longer or another atom has gone into it. ICOHP (more negative for a stronger covalent bond, and not a bond energy) and the bond order ICOBI come from our DFT code's own, still provisional projection, and compare only between bonds of the same elements. Bader's charges are left out where their basins are in doubt. Löwdin's depend on the projection, and show only trends.", "added_atoms": [{"atoms": "12 H, bonded to 2 Ta", "height_over_those_Å": 1.15, "Bader_charge_e": -0.48, "Löwdin_charge_e": -0.18, "H–Ta": {"length_Å": 1.936, "range_Å": [1.89, 1.98], "ICOHP_eV": -2.45, "ICOBI": 0.4}}], "lowest_and_highest_added_atom_over_the_starting_top_Å": [1.67, 1.83], "mean_distance_to_the_nearest_like_added_atom_Å": {"H": 2.2}, "the_surface's_atoms": [{"atoms": "2 Ta, bonded to 2 H of the added atoms", "rise_Å": 0.92, "Bader_charge_e": [1.9, 1.51], "change_of_Löwdin_charge_e": -0.18, "back_bonds_an_atom": {"before": 5.0, "kept": 3.0, "broken": 2.0, "new": {"N": 1.0}}, "kept_back_bonds": {"to": "N", "length_Å": [2.217, 2.318], "ICOHP_eV": [-3.93, -2.91], "ICOBI": [0.544, 0.424]}}, {"atoms": "4 Ta, bonded to 3 H of the added atoms", "rise_Å": 0.97, "Bader_charge_e": [1.9, 1.68], "change_of_Löwdin_charge_e": -0.13, "back_bonds_an_atom": {"before": 5.0, "kept": 3.0, "broken": 2.0, "new": {"N": 1.0}}, "kept_back_bonds": {"to": "N", "length_Å": [2.22, 2.351], "ICOHP_eV": [-3.91, -2.83], "ICOBI": [0.539, 0.418]}}, {"atoms": "2 Ta, bonded to 4 H of the added atoms", "rise_Å": 1.03, "Bader_charge_e": [1.9, 1.92], "change_of_Löwdin_charge_e": -0.06, "back_bonds_an_atom": {"before": 5.0, "kept": 3.0, "broken": 2.0, "new": {"N": 1.0}}, "kept_back_bonds": {"to": "N", "length_Å": [2.222, 2.343], "ICOHP_eV": [-3.9, -2.94], "ICOBI": [0.534, 0.442]}}], "broken_back_bonds_in_the_cell": 17, "the_cell's_net_and_summed_absolute_moments_μB": {"after": [1.46, 1.5], "note": "1.4 of that last sum lies on the held atoms at the slab's back, and not in the modified layer."}}, "levels_eV": {"work_function_before_and_after": {"r²SCAN+rVV10": [3.12, 4.8], "RPBE": [2.94, 4.57], "rev-vdW-DF2": [3.52, 4.9]}, "its_change": {"r²SCAN+rVV10": 1.67, "RPBE": 1.63, "rev-vdW-DF2": 1.39}}, "other_structures": {"others_that_r²SCAN+rVV10_relaxed_to_within_0.01_to_0.2_eV_a_cell": 1, "some_with_other_sites_or_bonds (which needn't be the next lowest)": [{"r²SCAN+rVV10_energy_above_this_one_eV_a_cell": 0.57, "added_atoms": "10 H bonded to 1 N; 2 H bonded to 1 Ta. Broken bonds of the surface's own: 23. New ones: 3."}, {"r²SCAN+rVV10_energy_above_this_one_eV_a_cell": 3.62, "added_atoms": "8 H bonded to 2 Ta; 4 H bonded to 1 Ta. Broken bonds of the surface's own: 0."}]}, "structure": {"about": "Relaxed in r²SCAN+rVV10, in Cartesian Å, and without its 32 deepest atoms.", "cell": [[8.774, 0.0, 0.0], [0.0, 8.774, 0.0], [0.0, 0.0, 26.0]], "added": ["H 2.23 2.18 10.61", "H 4.40 4.36 10.61", "H 4.41 0.05 10.61", "H 6.53 2.17 10.61", "H 2.21 6.60 10.60", "H 8.75 4.37 10.60", "H 8.77 8.77 10.60", "H 6.58 6.59 10.60", "H 2.20 4.38 10.58", "H 8.76 2.19 10.52", "H 4.39 6.59 10.52", "H 0.01 6.57 10.45"], "others": ["Ta 1.12 3.28 9.47", "Ta 3.30 5.46 9.47", "Ta 5.48 7.71 9.42", "Ta 7.65 1.10 9.42", "Ta 1.10 7.70 9.40", "Ta 7.66 5.48 9.40", "Ta 3.31 1.10 9.36", "Ta 5.48 3.27 9.36", "N 5.53 1.05 8.62", "N 3.26 3.32 8.60", "N 5.53 5.43 8.60", "N 1.15 1.05 8.60", "N 3.23 7.71 8.60", "N 7.65 3.35 8.60", "N 7.55 7.81 8.60", "N 1.22 5.36 8.59", "Ta 8.77 6.58 7.07", "Ta 8.77 2.19 7.01", "Ta 4.39 6.59 7.01", "Ta 4.38 2.20 6.99", "Ta 2.21 4.37 6.98", "Ta 6.58 4.39 6.97", "Ta 2.19 8.77 6.97", "Ta 6.57 0.01 6.96", "N 0.02 4.38 6.31", "N 2.20 6.57 6.31", "N 8.77 0.00 6.31", "N 6.58 6.58 6.31", "N 2.18 2.20 6.30", "N 4.38 4.40 6.30", "N 4.39 8.76 6.30", "N 6.60 2.19 6.30"]}, "notes_on_the_results": {"doubts": ["It's magnetic in r²SCAN+rVV10 (1.5 μB over all atoms) but hardly or not at all in RPBE, so that may be r²SCAN's known excess of magnetism.", "In r²SCAN+rVV10 the work function of the slab's held back has moved by -0.53 eV (14%), so the slab is thin for this layer."]}, "run_times": ["r²SCAN+rVV10 relaxation of the starting surface in our DFT code, with other functionals' single points (64 atoms): 1,971 s on 16 vCPUs (AMD EPYC).", "r²SCAN+rVV10 relaxations of a gas in our DFT code, with other functionals' single points, 4 runs (1 to 4 atoms): 29 to 640 s each on 8 vCPUs (AMD EPYC).", "relaxations with the treatment undone, on the learned potential PET-MAD-S (1.6): 17 s on 32 vCPUs (Intel Xeon 6975P-C).", "r²SCAN+rVV10 relaxations of the surfaces that products leave behind, in our DFT code, with other functionals' single points, 2 runs (63 to 75 atoms): 1,240 to 7,446 s each on 32 vCPUs (AMD EPYC).", "basin hopping on the learned potentials PET-MAD-XS and PET-MAD-S (1.6), 3 runs (76 atoms): 1,461 to 2,640 s each on 16 vCPUs (AMD EPYC).", "random changes to structures, with no calculation, 2 runs: 5 to 7 s each on 4 vCPUs (AMD EPYC).", "relaxations with a learned potential, and not DFT, 4 runs (76 atoms): 1 to 36 s each on one shared H100.", "r²SCAN+rVV10 relaxations of a coverage's candidates in our DFT code, with other functionals' single points (76 atoms): 9,760 s on 32 vCPUs (Intel Xeon)."]}